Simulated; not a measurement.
{"formula": "C18H14ClNO2", "space_group": "P2_1", "property": "effective masses", "method": {"name": "r²SCAN+rVV10 without spin–orbit coupling or phonons, as the bare bands' conductivity masses, averaged over each edge's carriers at 300 K", "program": "The DFT code and BoltzTraP2 26.3.1"}, "notes": ["A carrier's mass is the harmonic mean over directions.", "The distance to the next band is the least at one k-point, among the states within 0.1 eV of the edge.", "A density-of-states mass gives the effective density of states at 300 K, and can lie under the conductivity mass where a band isn't parabolic.", "Values are capped at 50 mₑ. A heavier mass is only rough, and the interpolation's noise can make it far too light.", "Coordinates of k are in the reciprocal axes of the conventional cell.", "The remaining notes are on the crystal's structure and ground state.", "In a crystal of molecules, the gap in r²SCAN+rVV10 was typically 35 to 45% narrower than by G₀W₀ in our tests."], "structure": {"cell": {"a": 11.795, "b": 5.063, "c": 12.126, "beta": 94.8}, "sites": [["C", "2a", 0.0533, 0, 0.2877], ["C", "2a", 0.0595, 0.8133, 0.3703], ["C", "2a", 0.1245, 0.2304, 0.1285], ["C", "2a", 0.1395, 0.0249, 0.2147], ["C", "2a", 0.1533, 0.6425, 0.3827], ["C", "2a", 0.1779, 0.3034, 0.9282], ["C", "2a", 0.1987, 0.5546, 0.9876], ["C", "2a", 0.2112, 0.9729, 0.7858], ["C", "2a", 0.2178, 0.3046, 0.0568], ["C", "2a", 0.2316, 0.8501, 0.2278], ["C", "2a", 0.2395, 0.6606, 0.3107], ["C", "2a", 0.2473, 0.292, 0.4839], ["C", "2a", 0.2518, 0.1911, 0.8478], ["C", "2a", 0.2767, 0.8529, 0.7103], ["C", "2a", 0.3343, 0.246, 0.0867], ["C", "2a", 0.3595, 0.2909, 0.8314], ["C", "2a", 0.3836, 0.9558, 0.6962], ["C", "2a", 0.4254, 0.1745, 0.7553], ["H", "2a", -0.0058, 0.7985, 0.4277], ["H", "2a", 0.0183, 0.6341, 0.721], ["H", "2a", 0.0896, 0.2412, 0.9171], ["H", "2a", 0.1249, 0.6684, 0.0059], ["H", "2a", 0.1275, 0.897, 0.7991], ["H", "2a", 0.2259, 0.1621, 0.5504], ["H", "2a", 0.2587, 0.1765, 0.4097], ["H", "2a", 0.2451, 0.6834, 0.6626], ["H", "2a", 0.2751, 0.664, 0.9737], ["H", "2a", 0.2989, 0.8573, 0.1726], ["H", "2a", 0.3122, 0.5295, 0.3188], ["H", "2a", 0.3249, 0.4014, 0.5091], ["H", "2a", 0.3944, 0.4607, 0.8767], ["H", "2a", 0.5082, 0.2551, 0.7421], ["O", "2a", 0.0332, 0.3447, 0.1104], ["O", "2a", 0.1529, 0.4687, 0.4664], ["N", "2a", 0.4302, 0.2074, 0.1086], ["Cl", "2a", 0.4652, 0.8102, 0.5997]], "relaxed_in": "r²SCAN+rVV10", "starting_structure": "a measured one from the Crystallography Open Database"}, "values": {"electron_mass_mₑ": "over 50", "electron_masses_by_direction_mₑ": {"along b": 26, "at 11° from a": "over 50", "at 11° from the normal to the ab plane": "over 50"}, "electron_density_of_states_mass_mₑ": 13, "effective_density_of_conduction_states_at_300_K_per_cm3": 1.2e+21, "conduction_bottom_at": "zone-boundary point k = (0.5, 0, −0.5)", "distance_to_the_next_conduction_band_eV": 0.0, "hole_mass_mₑ": 8.6, "hole_masses_by_direction_mₑ": {"along b": 5.6, "at 2° from c": 6.1, "at 2° from the normal to the bc plane": "over 50"}, "hole_density_of_states_mass_mₑ": 9.5, "effective_density_of_valence_states_at_300_K_per_cm3": 7.4e+20, "valence_top_at": "near k = (0.48, 0.45, −0.01)", "distance_to_the_next_valence_band_eV": 0.0}, "ground_state": {"method": "r²SCAN+rVV10", "program": "dft", "energy_above_hull_meV_per_atom": 287, "magnetic_order": "none"}, "notes_on_the_results": {"notes": ["Electrons, whose edge lies at the zone-boundary point k = (0.5, 0, −0.5): 26.2 mₑ along b, 110 at 11° from a and 650 at 11° from the normal to the ab plane, with a harmonic mean of 62. Their density-of-states mass, with all bands and valleys, is 13.1 mₑ. At the edge's own wavevector, the next band lies 0.13 eV higher. Among the states within 0.1 eV of the edge, that vertical distance falls to zero.", "Holes, whose edge lies at a point near k = (0.48, 0.45, −0.01): 5.62 mₑ along b, 6.13 at 2° from c and 120 at 2° from the normal to the bc plane, with a harmonic mean of 8.59. Their density-of-states mass, with all bands and valleys, is 9.51 mₑ. At the edge's own wavevector, the next band lies 0.01 eV lower. Among the states within 0.1 eV of the edge, that vertical distance falls to zero.", "The remaining notes are on the crystal's structure and ground state.", "Its volume ends 7% smaller than in the measured structure from which it began. The calculation leaves out thermal and zero-point expansion."], "on_the_method": {"known_error": "We have no test on crystals of molecules or on bands as narrow as its electrons' and holes', whose masses depend strongly on the functional, and whose real carriers often hop as small polarons."}}, "run_times": {"this_property": ["r²SCAN+rVV10 single point with band energies, 6 runs (72 atoms, 12 k-points): from 15 s (bands at 1 k-point) to 6.7 min (bands at 320 k-points) on 16 vCPUs, summing to 15 min.", "BoltzTraP2, band interpolation and Boltzmann transport (72 atoms, 6 bands, 132 irreducible k-points): 3 s on 4 vCPUs (Intel Xeon).", "Together these used 4.0 vCPU-hours."]}}